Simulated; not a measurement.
{"formula": "C5H4IN2O2Rh", "space_group": "P2_1/c", "property": "electric field gradients and quadrupole couplings", "method": {"name": "r²SCAN+rVV10", "program": "dft", "known_error": "In our tests on 74 crystals, 83 quadrupole couplings of various elements lay typically 10% from the measured ones, and within 25% four times in five, though small ones can be far off."}, "notes": ["The gradients are for atoms at rest. Vzz is the tensor's principal value of largest size. A coupling is the size of eQVzz/h, for the isotope's tabulated quadrupole moment Q (Stone, IAEA, INDC(NDS)-0833, 2021). A site's number counts its element's sites in the structure's order.", "Spin–orbit coupling is left out, which can move the gradients at and beside I. In our tests it moved some heavy elements' by next to nothing, and Bi's in Bi₂Se₃ by over half.", "Our tests had no ²H, and no ¹⁴N in a molecule. Where water or a CH₃, NH₃ or NH₄ group turns, a measured coupling is an average, and can be far smaller.", "The remaining notes are on the crystal's structure and ground state.", "In a crystal of molecules, the gap in r²SCAN+rVV10 was typically 35 to 45% narrower than by G₀W₀ in our tests."], "caution": "Some of these results are doubtful; see the notes after them.", "structure": {"cell": {"a": 10.254, "b": 6.795, "c": 14.428, "beta": 121.09}, "sites": [["Rh", "4e", 0.009, 0.1077, 0.226], ["C", "4e", 0.0851, 0.608, 0.4227], ["C", "4e", 0.1961, 0.1054, 0.2387], ["C", "4e", 0.3453, 0.6186, 0.3702], ["C", "4e", 0.3677, 0.5962, 0.2266], ["C", "4e", 0.4525, 0.6105, 0.3383], ["O", "4e", 0.1393, 0.6087, 0.5149], ["O", "4e", 0.3135, 0.1041, 0.2473], ["N", "4e", 0.2038, 0.6091, 0.2838], ["N", "4e", 0.2208, 0.5953, 0.1976], ["H", "4e", 0.1263, 0.5896, 0.1224], ["H", "4e", 0.3628, 0.6326, 0.4503], ["H", "4e", 0.4006, 0.5868, 0.167], ["H", "4e", 0.4254, 0.1174, 0.1112], ["I", "4e", 0.1707, 0.1094, 0.4438]], "relaxed_in": "r²SCAN+rVV10", "starting_structure": "a measured one from the Crystallography Open Database"}, "values": {"sites": {"Rh": {"Vzz_1e21_V_per_m2": 2.7, "asymmetry": 0.77}, "C1": {"Vzz_1e21_V_per_m2": -6.49, "asymmetry": 0.14}, "C2": {"Vzz_1e21_V_per_m2": -6.48, "asymmetry": 0.19}, "C3": {"Vzz_1e21_V_per_m2": -2.27, "asymmetry": 0.5}, "C4": {"Vzz_1e21_V_per_m2": -2.73, "asymmetry": 0.26}, "C5": {"Vzz_1e21_V_per_m2": 1.63, "asymmetry": 0.43}, "O1": {"Vzz_1e21_V_per_m2": 2.05, "asymmetry": 0.13, "isotope": "17O", "quadrupole_coupling_size_MHz": 1.27, "highest_NQR_line_MHz": 0.379}, "O2": {"Vzz_1e21_V_per_m2": 1.19, "asymmetry": 0.74, "isotope": "17O", "quadrupole_coupling_size_MHz": 0.739, "highest_NQR_line_MHz": 0.204}, "N1": {"Vzz_1e21_V_per_m2": 7.24, "asymmetry": 0.33, "isotope": "14N", "quadrupole_coupling_size_MHz": 3.58, "highest_NQR_line_MHz": 2.98}, "N2": {"Vzz_1e21_V_per_m2": -6.3, "asymmetry": 0.93, "isotope": "14N", "quadrupole_coupling_size_MHz": 3.12, "highest_NQR_line_MHz": 3.06}, "H1": {"Vzz_1e21_V_per_m2": 3.32, "asymmetry": 0.16, "isotope": "2H", "quadrupole_coupling_size_MHz": 0.229, "highest_NQR_line_MHz": 0.181}, "H2": {"Vzz_1e21_V_per_m2": 2.95, "asymmetry": 0.09, "isotope": "2H", "quadrupole_coupling_size_MHz": 0.204, "highest_NQR_line_MHz": 0.157}, "H3": {"Vzz_1e21_V_per_m2": 2.94, "asymmetry": 0.07, "isotope": "2H", "quadrupole_coupling_size_MHz": 0.203, "highest_NQR_line_MHz": 0.156}, "H4": {"Vzz_1e21_V_per_m2": 2.98, "asymmetry": 0.06, "isotope": "2H", "quadrupole_coupling_size_MHz": 0.206, "highest_NQR_line_MHz": 0.158}, "I": {"Vzz_1e21_V_per_m2": 45.3, "asymmetry": 0.1, "Vzz_axis": "towards a neighbouring Rh", "isotope": "127I", "quadrupole_coupling_size_MHz": 754, "highest_NQR_line_MHz": 226}}}, "ground_state": {"method": "r²SCAN+rVV10", "program": "dft", "energy_above_hull_meV_per_atom": 244, "magnetic_order": "none"}, "notes_on_the_results": {"notes": ["By Löwdin's projections, I's p orbital along the axis of Vzz holds 1.62 electrons, and the two across it 1.92 each on average. These counts move charge from anions to cations, so they compare only between sites with like neighbours, and to about 0.03 electron. In our tests such counts followed large changes of a gradient, but not always those of about 10%.", "Where the asymmetry is near 1, Vzz's sign and axis say little."]}, "run_times": {"this_property": ["r²SCAN+rVV10 single point with electric field gradients (60 atoms, 48 k-points): 47 s on 16 vCPUs (Intel Xeon).", "r²SCAN+rVV10 single point (60 atoms, 48 k-points): 62 s on 16 vCPUs (Intel Xeon).", "Together these used 29 vCPU-minutes."]}}